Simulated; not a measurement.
{"material": "Pnma PtSi(100) on Pm-3n V₃Sn(111)", "family": "joints between two conductors", "design": {"substrate": "V3Sn", "film": "PtSi", "fit": 1}, "method": "One abrupt interface between two stoichiometric slabs in vacuum, at 0 K, with the film strained to the substrate. Indices are on the axes of each space group's standard setting. Each crystal was relaxed beforehand in r²SCAN+rVV10 in VASP. The learned potential PET-MAD ranked its faces and endings, and with D3 chose the arrangement, and but for magnetic metals and some other magnets set the film's thinning and inner displacements and each slab's far face, which DFT holds as they are. r²SCAN+rVV10 in our DFT code (PAW, 480 eV, dipole correction) relaxed up to 6 Å on each side of the interface, and the same atoms of each slab alone, for up to three pairs of endings. The values are those of the pair with the highest work of separation less the cost of its two cuts, which is the potential's less what the bare slabs gain in DFT.", "check_against_measurements": {"summary": "The works were compared with published values for 30 pairs. The 6 pairs of solid elements, whose values rest on estimated surface energies, were 0.27 J/m² off (root mean square), but the 24 of a metal on a carbide, nitride or boride, mostly measured as liquid drops and then raised by 28% (the median by which the solid metals' calculated surface energies exceed their liquids' measured surface tensions), were 1.3 J/m² too high on average, and their differences hardly beat predicting none (1.15 against 1.26 J/m²). The work functions of 41 faces, nearly all of elements, were 0.31 eV off, and 0.11 eV too low on average. Works between other compounds, and the distance, are unchecked. About a fifth of the library was added after this comparison: most of its magnets, ordered alloys and semimetals, every crystal of over 24 atoms, and those with Pr, Nd or a noble gas.", "properties": {"work of separation": {"bar": "missed, with an error in a change of 1.18 J/m², against a bar of 0.45 and 1.44 for predicting no change", "least_change_taken_as_resolved": "1.45 J/m²"}, "contact potential": {"bar": "missed, with an error in a change of 0.41 eV, against a bar of 0.30 and 0.82 for predicting no change", "least_change_taken_as_resolved": "0.45 eV"}}}, "warnings": ["Nothing tests how far the two crystals would react in time, or whether this interface could be grown. Other faces, endings or oxygen contents can give very different values."], "substrate": {"formula": "V3Sn", "space_group": "Pm-3n", "lattice_lengths_A": [4.928, 4.928, 4.928], "face": "(111)", "cells_in_the_ending": 1, "outer_planes_before_relaxing": "V₃, Sn at 0.7 Å, V₃ at 1.4 Å, Sn at 2.1 Å", "on_the_relaxed_bare_face": "each element's outermost atom lies at a depth of 0.0 Å for V and 0.3 Å for Sn", "bare_work_function_eV": 4.03}, "film": {"formula": "PtSi", "space_group": "Pnma", "lattice_lengths_A": [5.611, 3.606, 5.932], "face": "(100)", "cells_in_the_ending": 1, "outer_planes_before_relaxing": "Si, Pt₂ at 1.0 Å, Si at 2.0 Å, Si at 2.8 Å", "on_the_relaxed_bare_face": "each element's outermost atom lies at a depth of 0.0 Å for Si and 0.9 Å for Pt", "note": "The lattice lengths are the unstrained crystal's, and the bare levels the strained film's.", "bare_work_function_eV": 5.16}, "fit": "2 cells of PtSi(100) on 1 of V₃Sn(111), with [011] along [10-1], in 42.1 Å² and 76 atoms; the film is strained by +1.7% and −3.4% in the plane and +1.4% along its normal", "values": {"work_of_separation_J_per_m2": 4.68, "shortest_distance_across_A": 2.36, "contact_potential_eV": 1.13}, "standard_errors": {}, "definitions": {"work_of_separation_J_per_m2": "The energy to part the interface into two relaxed slabs, with the film still strained.", "shortest_distance_across_A": "The shortest distance between an atom of the substrate and one of the film.", "contact_potential_eV": "The film's work function less the substrate's, on the bare faces that join."}, "search": ["the learned potential PET-MAD, with D3's dispersion, relaxed 32 placings of 2 pairs of endings, and has a work of separation of 4.71 J/m² for this one", "V₃Sn ends, before relaxing and in one cell of its face, in V₃, Sn at 0.7 Å, V₃ at 1.4 Å, Sn at 2.1 Å", "PtSi ends, before relaxing and in one cell of its face, in Si, Pt₂ at 1.0 Å, Si at 2.0 Å, Si at 2.8 Å"], "other_endings": ["in the same DFT with V₃Sn ending in Sn, V₃ at 0.7 Å, Sn at 1.4 Å, V₃ at 2.1 Å, which ranks 1.52 J/m² behind: contact potential +0.78 eV and work of separation 3.23 J/m², with a bare work function of 4.38 eV for V₃Sn and Si–V nearest across (its joined cell's furthest atom, of Sn, moved 0.38 Å)"], "bonding": "shortest distance across 2.36 Å (Si–V, the film's atom first); contacts within 1.17 times their covalent radii and 0.7 Å of both atoms' shortest: Si–V 23.8 per nm² at 2.36–2.81 Å, Pt–V 28.5 per nm² at 2.52–3.08 Å, Si–Sn 2.4 per nm² at 2.76 Å, Pt–Sn 4.8 per nm² at 2.85–3.21 Å", "structure": {"cell_A": [[6.969, 0.0, 0.0], [-3.484, 6.035, 0.0], [0.0, 0.0, 40.32]], "symbols": "Sn V V V Sn V V V Sn V V V Sn V V V Sn V V V Sn V V V Sn V V V Sn V V V Sn V V V Si Pt Pt Si Si Pt Pt Si Si Pt Pt Si Si Pt Pt Si Si Pt Pt Si Si Pt Pt Si Si Pt Pt Si Si Pt Pt Si Si Pt Pt Si Si Pt Pt Si", "substrate_atoms": 36, "positions_from_the_learned_potential_A": [[6.96, 0.0, 7.02], [4.28, 3.43, 8.04], [1.84, 1.98, 8.04], [4.31, 0.6, 8.04], [-0.0, 4.02, 8.41], [2.7, 4.45, 9.2], [1.76, 0.11, 9.2], [5.99, 1.47, 9.2], [3.48, 2.01, 10.18], [0.88, 5.49, 10.63], [-1.71, 4.05, 10.63], [0.82, 2.53, 10.63], [3.48, 6.03, 11.35], [2.59, 0.45, 12.14], [5.29, 2.02, 12.14], [2.58, 3.57, 12.14], [0.0, 4.02, 12.78], [0.87, 1.51, 13.49], [5.23, 0.0, 13.49], [-2.61, 4.53, 13.49], [3.48, 2.01, 14.21], [-0.89, 2.49, 14.88], [1.76, 4.03, 14.9], [-0.87, 5.55, 14.88], [0.02, 0.0, 15.61], [4.34, 3.53, 16.31], [1.74, 2.03, 16.33], [4.36, 0.48, 16.32], [-0.04, 4.01, 16.95], [2.54, 4.57, 17.72], [-1.74, 6.03, 17.78], [-0.8, 1.51, 17.73], [3.51, 2.01, 18.45], [0.78, 5.43, 19.08], [-1.73, 4.1, 19.12], [0.94, 2.5, 19.0], [-1.69, 4.27, 33.3], [0.36, 3.44, 32.44], [5.11, 0.14, 32.32], [3.64, 5.33, 31.45], [0.1, 5.31, 30.66], [-0.23, 3.1, 29.56], [5.58, 0.42, 29.48], [1.75, 4.25, 28.59], [-1.7, 4.27, 27.72], [0.38, 3.46, 26.75], [5.02, 0.1, 26.68], [3.62, 5.31, 25.7], [0.14, 5.32, 24.86], [-0.13, 3.08, 23.97], [5.64, 0.41, 24.0], [1.84, 4.25, 22.88], [-2.09, 4.33, 21.8], [0.14, 3.65, 21.24], [5.0, 0.18, 21.38], [-3.47, 6.02, 19.55], [0.05, 1.25, 33.3], [2.1, 0.42, 32.44], [3.37, 3.16, 32.32], [5.38, 2.31, 31.45], [1.85, 2.29, 30.66], [1.51, 0.09, 29.56], [3.83, 3.44, 29.48], [3.49, 1.23, 28.59], [0.04, 1.25, 27.72], [2.13, 0.44, 26.75], [3.28, 3.12, 26.68], [5.36, 2.3, 25.7], [1.92, 2.26, 24.89], [1.56, 0.06, 23.84], [3.88, 3.39, 23.77], [3.46, 1.26, 22.78], [0.19, 1.33, 22.11], [2.12, 0.47, 20.77], [2.83, 3.87, 20.48], [5.67, 2.01, 20.12]], "relaxed_positions_A": [[6.96, 0.0, 7.02], [4.28, 3.43, 8.04], [1.84, 1.98, 8.04], [4.31, 0.6, 8.04], [-0.0, 4.02, 8.41], [2.7, 4.45, 9.2], [1.76, 0.11, 9.2], [5.99, 1.47, 9.2], [3.48, 2.01, 10.18], [0.88, 5.49, 10.63], [-1.71, 4.05, 10.63], [0.82, 2.53, 10.63], [3.48, 6.03, 11.35], [2.59, 0.45, 12.14], [5.29, 2.02, 12.14], [2.58, 3.57, 12.14], [0.0, 4.02, 12.78], [0.87, 1.51, 13.49], [5.23, 0.0, 13.49], [-2.61, 4.53, 13.49], [3.48, 2.01, 14.21], [-0.89, 2.49, 14.9], [1.77, 4.03, 14.91], [-0.88, 5.56, 14.89], [0.02, 0.01, 15.64], [4.34, 3.53, 16.33], [1.73, 2.05, 16.33], [4.37, 0.47, 16.31], [-0.04, 4.02, 16.96], [2.54, 4.54, 17.74], [-1.71, 6.03, 17.82], [-0.84, 1.53, 17.76], [3.49, 2.0, 18.44], [0.79, 5.39, 19.12], [-1.72, 4.08, 19.13], [0.92, 2.55, 19.02], [-1.71, 4.25, 33.35], [0.35, 3.43, 32.49], [5.1, 0.13, 32.36], [3.62, 5.32, 31.49], [0.09, 5.3, 30.7], [-0.25, 3.09, 29.6], [5.56, 0.41, 29.52], [1.74, 4.24, 28.63], [-1.71, 4.26, 27.77], [0.37, 3.44, 26.79], [5.01, 0.09, 26.72], [3.61, 5.3, 25.75], [0.13, 5.32, 24.9], [-0.13, 3.08, 24.04], [5.65, 0.41, 24.05], [1.84, 4.25, 22.92], [-2.07, 4.32, 21.83], [0.14, 3.6, 21.32], [4.99, 0.14, 21.41], [-3.47, 6.01, 19.54], [0.04, 1.24, 33.35], [2.09, 0.41, 32.49], [3.36, 3.15, 32.36], [5.37, 2.3, 31.49], [1.83, 2.28, 30.7], [1.5, 0.07, 29.6], [3.82, 3.43, 29.52], [3.48, 1.22, 28.63], [0.03, 1.24, 27.77], [2.11, 0.43, 26.79], [3.27, 3.1, 26.72], [5.35, 2.28, 25.75], [1.92, 2.26, 24.93], [1.55, 0.07, 23.91], [3.9, 3.39, 23.81], [3.47, 1.24, 22.82], [0.15, 1.31, 22.16], [2.06, 0.44, 20.85], [2.84, 3.87, 20.48], [5.65, 1.99, 20.16]], "largest_force_eV_per_A": 0.076}, "run_times": ["structure search with the learned potential PET-MAD and D3 (76 atoms): 178 s on 16 vCPUs (AMD EPYC).", "r²SCAN+rVV10 relaxation of a slab in our DFT code, 5 runs (36 to 76 atoms): 193 to 350 s each on 16 vCPUs (Intel Xeon).", "r²SCAN+rVV10 single point of a slab in our DFT code, 5 runs (36 to 76 atoms): 66 to 219 s each on 16 vCPUs (Intel Xeon)."]}